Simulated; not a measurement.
{"formula": "C18H14N2O4S", "space_group": "P-1", "property": "refractive index and optical absorption", "method": {"name": "r²SCAN+rVV10 by independent particles, moved to HSE06's gap, without excitons, local fields, phonons or spin–orbit coupling", "program": "dft", "known_error": "In our tests on three crystals of molecules or rare-gas atoms the refractive index was 6 to 9% too high, partly because their relaxed cells are denser than the measured ones."}, "notes": ["Local fields, which are strong in a molecule or a molecular ion, would lower the index most along its bonds, and can halve the birefringence, though they hardly changed a carbonate's.", "The onsets rest on HSE06's gap, which is too narrow in such crystals, and leave out excitons, which lower a real edge and so take back much of that error, or reverse it. In our two tests, that gap lay 0.3 and 0.4 eV above the measured edge of absorption.", "Coordinates of k are in the reciprocal axes of the conventional cell.", "The remaining notes are on the crystal's structure and ground state.", "In a crystal of molecules, the gap in r²SCAN+rVV10 was typically 35 to 45% narrower than by G₀W₀ in our tests."], "values": {"refractive_index_at_long_wavelengths": 1.83, "electronic_permittivity": 3.35, "refractive_index_at_589_nm": 1.89, "refractive_index_at_589_nm_by_polarisation": {"at 40° from b": 1.55, "at 19° from a": 1.95, "at 26° from c": 2.13}, "birefringence_at_long_wavelengths": 0.499, "birefringence_at_589_nm": 0.576, "abbe_number": 18, "onset_of_direct_absorption_at_1_per_μm_eV": 3.98, "onset_above_band_gap_eV": 0.04, "onset_of_direct_absorption_at_10_per_μm_eV": 4.05, "direct_absorption_at_589_nm_per_μm": 0, "efficiency_of_an_ideal_solar_cell_0.5_μm_thick_by_direct_absorption_percent": 0.0}, "structure": {"cell": {"a": 6.557, "b": 7.599, "c": 16.491, "alpha": 88.02, "beta": 76.99, "gamma": 72.68}, "sites": [["C", "2i", 0.0083, 0.0644, 0.1979], ["C", "2i", 0.0047, 0.9358, 0.3341], ["C", "2i", 0.0866, 0.0239, 0.7353], ["C", "2i", 0.1017, 0.1489, 0.5921], ["C", "2i", 0.1054, 0.8824, 0.8717], ["C", "2i", 0.2001, 0.1069, 0.1998], ["C", "2i", 0.1945, 0.9818, 0.3362], ["C", "2i", 0.2482, 0.5578, 0.0927], ["C", "2i", 0.2724, 0.6159, 0.6397], ["C", "2i", 0.2922, 0.066, 0.2689], ["C", "2i", 0.2964, 0.4099, 0.4147], ["C", "2i", 0.3513, 0.6932, 0.5667], ["C", "2i", 0.3593, 0.495, 0.3419], ["C", "2i", 0.4064, 0.7808, 0.0389], ["C", "2i", 0.3753, 0.5139, 0.1514], ["C", "2i", 0.419, 0.5208, 0.6873], ["C", "2i", 0.4805, 0.385, 0.8452], ["C", "2i", 0.4621, 0.2507, 0.9041], ["H", "2i", 0.1074, 0.7558, 0.9751], ["H", "2i", 0.0983, 0.6329, 0.6599], ["H", "2i", 0.1266, 0.4148, 0.4389], ["H", "2i", 0.1333, 0.4824, 0.089], ["H", "2i", 0.2335, 0.0592, 0.7372], ["H", "2i", 0.2777, 0.1703, 0.1468], ["H", "2i", 0.2623, 0.9527, 0.3911], ["H", "2i", 0.241, 0.7662, 0.5282], ["H", "2i", 0.237, 0.5726, 0.3094], ["H", "2i", 0.3497, 0.2319, 0.5417], ["H", "2i", 0.4128, 0.8841, -0.0078], ["H", "2i", 0.353, 0.168, 0.9037], ["H", "2i", 0.3631, 0.4021, 0.1926], ["H", "2i", 0.4409, 0.0997, 0.2696], ["O", "2i", 0.0063, 0.7993, 0.9328], ["O", "2i", -0.0211, 0.8101, 0.4686], ["O", "2i", 0.2802, 0.9113, 0.8705], ["O", "2i", 0.2878, 0.1755, 0.5977], ["N", "2i", 0.2605, 0.6901, 0.0378], ["N", "2i", 0.437, 0.317, 0.4597], ["S", "2i", 0.3055, 0.4184, 0.776]], "relaxed_in": "r²SCAN+rVV10", "starting_structure": "a measured one from the Crystallography Open Database"}, "ground_state": {"method": "r²SCAN+rVV10", "program": "dft", "energy_above_hull_meV_per_atom": 212, "magnetic_order": "none"}, "notes_on_the_results": {"notes": ["Every transition is moved up by 0.75 eV, which makes the least direct gap 3.98 eV, as in HSE06. The band gap in HSE06 is 3.94 eV, and without phonons nothing is absorbed between the two.", "The transition across r²SCAN+rVV10's least direct gap, at a point near k = (−0.27, 0.34, 0.22), is weak: its Kane energy 2|p|²/m is 0.15 eV, as a mean over polarisations. The first transition at that point whose mean Kane energy is 1 eV or more lies 1.09 eV higher. But absorption is strong just above that gap, so the transition across the least direct gap doesn't describe the edge.", "Some polarisation reaches 1 per μm at 3.98 eV, and at 4.58 eV all of them do, a spread of 0.60 eV. The first polarisation lies at 28° from c and the last at 23° from b, 83° apart.", "Up to 11 eV, the mean ε₂, smoothed by 0.1 eV, has 5 peaks, of which the lowest in energy and the most prominent are 2.8 at 4.2 eV, 4.6 at 5.5 eV, 2.0 at 7.1 eV and 1.4 at 8.3 eV.", "The remaining notes are on the crystal's structure and ground state.", "Its volume ends 9% smaller and its cell's b ends 7% shorter than in the measured structure from which it began. The calculation leaves out thermal and zero-point expansion."]}, "run_times": {"this_property": ["HSE06 single point with band energies (78 atoms, 9 k-points, bands at 9 k-points): 24 s on 32 vCPUs (AMD EPYC).", "r²SCAN+rVV10 single point with independent-particle optics (78 atoms, 24 k-points, 12-point k-mesh for the optics, 312 bands, k·p interpolation between the k-points): 31 s on 16 vCPUs (AMD EPYC).", "r²SCAN+rVV10 single point with independent-particle optics (78 atoms, 24 k-points, 1 k-point for the optics, 109 empty bands): 44 s on 16 vCPUs (AMD EPYC).", "Together these used 33 vCPU-minutes."]}}